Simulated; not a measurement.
{"reaction": "ScCp2Br → ScCp2 + Br", "what": "Loss of Br from bromobis(cyclopentadienyl)scandium as a radical, in the gas", "ligands": {"Cp": "cyclopentadienyl"}, "about": "Each species is calculated as one uncharged molecule in vacuum, in its lowest form found, whatever its form in a real solid, liquid or vapour. Molecules are chosen to fill series, and some have never been made.", "series": ["Loss of Br from MCp2Br as a radical, in the gas", "Loss of X from ScCp2X as a radical, in the gas", "Loss of Br from ScBrZ2 as a radical, in the gas"], "method": {"program": "The DFT code, in Gaussian basis sets, with all electrons and scalar relativity (X2C).", "structures": "Shapes, conformers and spins were searched with the learned potential OrbMol-v2. The lowest few of each spin were then relaxed in PBE0-D3(BJ), which also gave the harmonic vibrations. That used x2c-TZVPPall on C and H, and the energies' basis on other atoms.", "energies": "Single points on those structures, each with a search for lower electronic states, in x2c-TZVPPall (quadruple zeta from K on) with added diffuse functions, and with no counterpoise correction. Open shells are unrestricted, and so is a singlet where that lowers it. Each species has the spin that is lowest in ωB97M-V, which is the main method. ωB97M(2) is a double hybrid. Its second-order term can fail badly for a partly filled d shell, above all in the first row.", "CCSD(T)": "On restricted Hartree–Fock orbitals, in x2c-TZVPPall, plus MP2's change on going to x2c-QZVPPall with added diffuse functions. Hf to Hg instead have cc-pwCVTZ-PP and cc-pwCVQZ-PP, with core potentials. The valence is correlated, with any shells just under it, and the rest is frozen. It isn't extrapolated to a complete basis.", "thermal_terms": "An ideal gas at 1 bar, of rigid rotors with PBE0-D3(BJ)'s unscaled harmonic vibrations. The entropy of modes under about 100 cm⁻¹ is damped by Grimme's formula. Only one conformer counts, so entropies and free energies of floppy molecules are rough. All the methods share these terms, and the spin–orbit shift.", "charges_and_bond_orders": "Intrinsic charges and spin populations come from the DFT code's own form of intrinsic atomic orbitals, and bond orders are Wiberg–Mayer indices in similar orbitals.", "spin_orbit_coupling": "Only degenerate radicals' first-order lowering is counted, from their PBE0 orbitals, or for a free atom from the DFT code's built-in PBE atom."}, "check_against_measurements": "This reaction counts as unchecked, as the check had too few cases like it. On 30 measured transition metals' bond enthalpies (nearly all to F, Cl or methyl, and none of them to Zr or Hf), ωB97M-V is off by a mean of 18 kJ/mol (4.8%), and passes the marks that were set beforehand.", "check_of_the_search": "Of 139 random reactions that were searched again, with 2.5 times the effort and other random starts, 0 of 263 species and 2 of 32 saddles came out over 4 kJ/mol lower. The largest fall in a barrier was 41 kJ/mol (13%). The reaction enthalpies moved by a mean of 0.1 kJ/mol (0.04%). That leaves out 1 whose repeat hadn't ended.", "doubts": ["Some of these results are doubtful; see the notes after them."], "products_less_reactants": {"enthalpy_at_298_K_kJ_per_mol": {"ωB97M-V": 412.2, "PBE0-D3(BJ)": 418.9, "r²SCAN-D4": 428.7, "ωB97M(2)": 435.9, "CCSD(T)": 437.4}, "agreement": "The 5 values agree on its sign. They span 25 kJ/mol, or 6% of ωB97M-V's.", "its_parts_kJ_per_mol": {"ωB97M-V electronic energy": 435.3, "spin–orbit shift": -16.0, "PBE0-D3(BJ) zero-point energy": -11.0, "heating to 298 K": 3.9}, "PBE0-D3(BJ)_entropy_at_298_K_J_per_mol_K": 144, "ωB97M-V_Gibbs_energy_at_1_bar_kJ_per_mol": {"298 K": 369, "500 K": 341, "700 K": 313}, "D3(BJ)_dispersion's_part_of_PBE0's_value_kJ_per_mol": 16.7}, "the_broken_bond_in_PBE0-D3(BJ)": {"ligand": "Br", "distances_Å": {"Sc–Br": 2.529}, "bond_order": 0.78, "relaxed_force_constant_N_per_m": 128, "ligand's_intrinsic_charge_e": -0.51, "ligand's_Bader_charge_e": -0.72, "electronic_energy_to_part_the_unrelaxed_fragments_kJ_per_mol": 462, "their_relaxation_afterwards_kJ_per_mol": {"the rest": -20, "the ligand": 0}}, "ceilings_on_the_rate": {"method": "A rough ceiling, as no path was searched: the equilibrium constant, times the rate at which the two products would rejoin if every collision of hard spheres 5 Å across did so, and at most kT/h. A barrier to rejoining, a change of spin or the need to line up makes the real rate lower, perhaps by powers of ten. It's the forward rate alone, in the high-pressure limit, so a small molecule at a reactor's pressure can be far slower, and a surface far faster. The rates aren't checked against measurements, and an error of 10 kJ/mol changes one 8-fold at 300 °C. The methods share their entropies, whose error can be tenfold too, and isn't in the spread.", "200 °C": {"log10_of_the_rate_per_s": {"ωB97M-V": -28.3, "PBE0-D3(BJ)": -29.1, "r²SCAN-D4": -30.2, "ωB97M(2)": -31.0, "CCSD(T)": -31.1}, "spread_across_methods_in_powers_of_ten": 2.8, "in_ωB97M-V": {"set_by": "the products' parting", "ΔH_kJ_per_mol": 413, "log10_of_the_prefactor_of_exp(−ΔH/RT)_per_s": 17.2}}, "300 °C": {"log10_of_the_rate_per_s": {"ωB97M-V": -20.5, "PBE0-D3(BJ)": -21.1, "r²SCAN-D4": -22.0, "ωB97M(2)": -22.6, "CCSD(T)": -22.8}, "spread_across_methods_in_powers_of_ten": 2.3, "in_ωB97M-V": {"set_by": "the products' parting", "ΔH_kJ_per_mol": 413, "log10_of_the_prefactor_of_exp(−ΔH/RT)_per_s": 17.2}}, "400 °C": {"log10_of_the_rate_per_s": {"ωB97M-V": -14.9, "PBE0-D3(BJ)": -15.4, "r²SCAN-D4": -16.2, "ωB97M(2)": -16.8, "CCSD(T)": -16.9}, "spread_across_methods_in_powers_of_ten": 2.0, "in_ωB97M-V": {"set_by": "the products' parting", "ΔH_kJ_per_mol": 413, "log10_of_the_prefactor_of_exp(−ΔH/RT)_per_s": 17.1}}}, "species": [{"species": "ScCp2Br", "name": "bromobis(cyclopentadienyl)scandium", "formula": "C10H10BrSc", "spin": "singlet", "starts_relaxed": {"by the learned potential": 32, "by DFT, until clearly higher": 1}, "in_PBE0-D3(BJ)": {"bonds_to_the_centre": [{"ligand": "Cp", "count": 2, "binds": "by 5 of its 5 possible donor atoms", "distances_Å": {"Sc–C": [2.449, 2.449, 2.454, 2.455, 2.468]}, "sum_of_those_bonds'_orders": 1.1, "ligand's_intrinsic_charge_e": -0.38}, {"ligand": "Br", "count": 1, "distances_Å": {"Sc–Br": 2.529}, "bond_order": 0.78, "relaxed_force_constant_N_per_m": 128, "ligand's_intrinsic_charge_e": -0.51}], "angles_degrees": {"Br–Sc–Cp": [112, 113], "Cp–Sc–Cp": [135]}, "centre's_charge_e": {"intrinsic": 1.26, "Bader": 1.83}, "dipole_moment_D": 3.79, "highest_filled_level_eV": -6.45, "orbital_gap_eV": 4.62, "zero_point_energy_kJ_per_mol": 446.0, "entropy_at_298_K_J_per_mol_K": 453, "strongest_harmonic_infrared_bands_[cm⁻¹,km/mol]": [[222, 20], [372, 30], [417, 53], [815, 376], [1043, 57]], "atoms_Å": "Sc 0.000 0.000 0.000; C -1.804 1.273 -1.059; C -2.317 -0.012 -0.793; C -1.612 -0.935 -1.596; C -0.672 -0.221 -2.364; C -0.784 1.142 -2.026; H -2.133 2.195 -0.604; H -3.108 -0.249 -0.098; H -1.764 -2.005 -1.619; H 0.040 -0.647 -3.051; H -0.189 1.945 -2.436; C 0.701 -0.566 2.281; C 1.211 0.716 2.009; C 0.117 1.597 1.855; C -1.068 0.858 2.046; C -0.709 -0.481 2.296; H 1.289 -1.460 2.415; H 2.254 0.967 1.900; H 0.177 2.655 1.643; H -2.073 1.247 1.993; H -1.394 -1.297 2.480; Br 2.156 -1.049 -0.806"}}, {"species": "ScCp2", "name": "bis(cyclopentadienyl)scandium", "formula": "C10H10Sc", "spin": "doublet", "⟨S²⟩_in_ωB97M-V": 0.751, "starts_relaxed": {"by the learned potential": 32, "by DFT, until clearly higher": 2}, "in_PBE0-D3(BJ)": {"bonds_to_the_centre": [{"ligand": "Cp", "count": 2, "binds": "by 5 of its 5 possible donor atoms", "distances_Å": {"Sc–C": [2.399, 2.401, 2.453, 2.457, 2.49]}, "sum_of_those_bonds'_orders": 1.05, "ligand's_intrinsic_charge_e": -0.58}], "angles_degrees": {"Cp–Sc–Cp": [179]}, "centre's_charge_e": {"intrinsic": 1.16, "Bader": 1.52}, "centre's_intrinsic_spin_population": 0.86, "dipole_moment_D": 0.36, "highest_filled_level_eV": -3.63, "orbital_gap_eV": 2.68, "zero_point_energy_kJ_per_mol": 435.0, "entropy_at_298_K_J_per_mol_K": 422, "strongest_harmonic_infrared_bands_[cm⁻¹,km/mol]": [[394, 21], [748, 80], [790, 176], [1004, 65], [1029, 53]], "atoms_Å": "Sc 0.000 0.000 0.000; C -1.691 0.811 1.496; C -2.271 -0.244 0.739; C -1.635 -1.451 1.122; C -0.672 -1.145 2.106; C -0.701 0.245 2.338; H -1.988 1.849 1.474; H -3.087 -0.151 0.038; H -1.858 -2.436 0.740; H -0.018 -1.855 2.593; H -0.088 0.781 3.047; C 0.988 1.532 -1.558; C 2.082 0.999 -0.831; C 2.183 -0.373 -1.136; C 1.160 -0.701 -2.049; C 0.415 0.475 -2.316; H 0.682 2.568 -1.576; H 2.735 1.550 -0.170; H 2.915 -1.058 -0.733; H 0.986 -1.676 -2.480; H -0.405 0.562 -3.012"}}, {"species": "Br", "name": "bromine atom", "formula": "Br", "smiles": "[Br]", "spin": "doublet", "⟨S²⟩_in_ωB97M-V": 0.752}], "notes_on_the_results": {"doubts": ["ωB97M-V's reaction energy is 25 kJ/mol below CCSD(T)'s 461 (both electronic), so the main value is unsure."]}, "run_times": ["search over shapes, conformers and spins, with the learned potential OrbMol-v2, 2 runs (21 to 22 atoms): 83 to 149 s each on 4 vCPUs (AMD EPYC).", "PBE0-D3(BJ) relaxations and vibrations, in the DFT code (22 atoms): 208 s on 16 vCPUs (AMD EPYC).", "single points in four functionals, with PBE0's charges and bond orders, in the DFT code (22 atoms): 169 s on 16 vCPUs (AMD EPYC).", "PBE0-D3(BJ) relaxations and vibrations, in the DFT code (21 atoms): 555 s on 8 vCPUs (AMD EPYC).", "single points in four functionals, with PBE0's charges and bond orders, in the DFT code (21 atoms): 391 s on 8 vCPUs (AMD EPYC).", "PBE0-D3(BJ) relaxations and vibrations, in the DFT code (1 atoms): 7 s on 4 vCPUs (Intel Xeon).", "single points in four functionals, with PBE0's charges and bond orders, in the DFT code (1 atoms): 12 s on 4 vCPUs (Intel Xeon).", "CCSD(T) in a triple-zeta basis, and MP2 in a quadruple-zeta one, in the DFT code, 2 runs (21 to 22 atoms): 40 to 139 s each on one H200.", "CCSD(T) in a triple-zeta basis, and MP2 in a quadruple-zeta one, in the DFT code (1 atoms): 4 s on 4 vCPUs (AMD EPYC).", "PBE0-D3(BJ) single points of the two unrelaxed fragments, in the DFT code (21 atoms): 39 s on 8 vCPUs (AMD EPYC)."]}